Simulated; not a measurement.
{"property": "core-level binding energies and their shifts (XPS)", "surface": "hydroxylated α-Al₂O₃(0001), with 15.3 bridging OH per nm²", "species": "What this step leaves on the surface.", "step": "First ligand exchange, on hydroxylated α-Al₂O₃(0001), with 15.3 bridging OH per nm²: Si(OEt)₄ binds at O–H and loses OEt as EtOH", "equation": "O–H* + Si(OEt)₄ → O–Si(OEt)₃* + EtOH", "notation": "A star marks what is bound to the surface. OEt is ethoxo.", "molecules": ["Si(OEt)₄, tetraethoxysilane (TEOS)", "EtOH, ethanol"], "structure_from": "r²SCAN+rVV10 in our DFT code relaxed it, after a search with a learned potential. In that functional the step's energy is -0.84 eV, where a negative one is downhill. That doesn't show that the step occurs, and the product may have lower forms.", "series": ["Core levels after a step on several surfaces: Si(OEt)₄ binds at X–H and loses OEt as EtOH, changing the surface", "Core levels after a step on hydroxylated α-Al₂O₃(0001), with 15.3 bridging OH per nm²: M(OEt)₄ binds at O–H and loses OEt as EtOH, changing the central atom M", "Core levels after a step on hydroxylated α-Al₂O₃(0001), with 15.3 bridging OH per nm²: SiL₄ binds at O–H and loses L as HL, changing the ligand L", "Core levels after a step on hydroxylated α-Al₂O₃(0001), with 15.3 bridging OH per nm²: a precursor of Si binds at O–H and loses OEt as EtOH, changing the rest of the precursor", "Core levels after a step on hydroxylated α-Al₂O₃(0001), with 15.3 bridging OH per nm²: Si(OEt)₄ loses one OEt after another, the first as it arrives from the gas, changing the number of ligands already lost"], "slab": "The slab was cut from the bulk crystal, with 4 Al–O₃–Al layers, of which the lowest is held. Each outer Al was replaced by three H. Its back is bare and relaxed. Here its cell has 49 Al, 87 O, 35 H, Si and 6 C in all, on 1.37 nm², which makes 0.73 of the added species per nm².", "definition": "A binding energy is the energy that takes one electron out of that atom's core shell, with the other electrons relaxed and the nuclei held, as in the main line of an X-ray photoelectron spectrum (XPS). It counts from the clean face's vacuum level, with the substrate's own lines held where they are on the clean face, as spectra are aligned in practice. A measured spectrum counts from the sample's Fermi level, and so lies several eV lower, so it's the distances between the lines here, the substrate's included, that compare with one. A shift is this line less the other, so that a positive one is a higher binding energy. Its initial-state part is the change in the depth of the shell's Kohn–Sham level without a hole, and its final-state part is the rest, which is negative where the hole is better screened. Satellites, multiplets and vibrations are left out.", "method": "Plane-wave PAW DFT in VASP 6.6.1, in r²SCAN, HSE06 and PBEsol, all on that one structure, with a cutoff of 450 eV, real-space projectors, Gaussian smearing of 0.05 eV, the Γ point, and the Coulomb kernel cut off across the vacuum. The PAW files are Al_GW, O, H, Si_GW and C. Each energy is the difference of two self-consistent total energies, with and without the hole (ΔSCF). The hole is spherical and has no spin, and the rest of the core is frozen. The runs have no spin. The electron leaves the slab. Our own classical correction turns the thin slab, with a hole in every cell, into a thick solid with one hole. It treats the hole as a charge in a layered dielectric (after Komsa and Pasquarello, Phys. Rev. Lett. 110, 095505, 2013), whose permittivity is the slab's own answer to a field in r²SCAN. With a hole the bands' fillings are held, with few or no empty bands, so VASP's warnings of too few bands and of their order are expected. The energy is minimised until a step gains under 3 meV, or for at most 16 steps (twice, if those still gain over 30), in PBEsol from the ground state's orbitals, and then in each other functional from the last one's. That aims at the state which grows out of the ground state, though where the hole pulls an empty level down, electrons can drift into it. Charges are Bader's, from critic2, and count the hole's own. They're only a rough guide to a shift, since a hole makes its atom's basin swell, and the border between two atoms of one element moves easily. So a species' gain of Bader electrons overstates what the hole draws from the slab, most of all where its atom is bonded to the surface. A bond here is a distance within about 0.4 Å of the sum of two covalent radii. For H that is 0.3 Å, so a line's fragment may be named without an H that bridges to the surface.", "scale": "The calculation gives only differences, so each functional is made to match one measured line of each element, which no shift depends on: Si 2p3/2 at 107.1 eV in SiH4 gas (our estimate from the 107.3 eV that Ozaki et al., 2016 give for Si 2p, which we take for the doublet's centre); O 1s at 539.9 eV in H2O gas (as given by Ozaki et al., 2016); C 1s at 290.84 eV in CH4 gas (as given by Wang and Chong, 2025); Al 2p3/2 at 72.7 eV from the Fermi level in aluminium (as given by Preobrajenski et al., 2021), with HSE06 made to match r²SCAN on AlCl3 gas instead. ", "known_errors": "Our lab check was on OH, water and small molecules on oxides, half of them on TiO₂. r²SCAN missed 14 measured shifts between two lines of one element in one sample by 0.30 eV on average, or 11% of their mean size (HSE06 by 0.31 eV and PBEsol by 0.29 eV), and by 1.1 at most, and had the right sign in 14 of the 14 of 0.2 eV or more. It missed 4 distances between lines of unlike elements by 0.34 eV on average, or 0.16% (HSE06 by 0.26 eV and PBEsol by 0.53 eV), and by 0.5 at most. That met our own marks. It had no case like this one, with such a species on this sort of substrate, so these values' errors may be larger. The scale of Al is set in a metallic crystal, and carries over to other materials less well. On such scales r²SCAN's binding energies of gases were off from measurements by -0.1 to +0.1 eV for Sn, -1.2 to -0.3 eV for Ti, -1.1 to -0.3 eV for Cr, +0.3 to +0.4 eV for Fe and +0.2 to +0.9 eV for Co (at most 0.3%), and no other element was tested. A distance between such a line and another element's has that error too, and shifts between like compounds should be surer. On the molecules by which we chose the PAW files, r²SCAN's shifts differed on average from those of all-electron PySCF, whose whole core relaxes, by 0.18 eV for Si (7%; 6 molecules; 0.11 eV in the final-state part alone), 0.03 eV for O (2%; 8 molecules; 0.05 eV in the final-state part alone), 0.05 eV for C (1%; 10 molecules; 0.03 eV in the final-state part alone) and 0.15 eV for Al (6%; 6 molecules; 0.09 eV in the final-state part alone). In tests on a few insulators and semiconductors, a line moved by 0.03 eV on average and 0.16 at most with the holes twice as far apart, at the same coverage (21 holes, in PBEsol); by 0.03 eV on average and 0.10 at most with a thicker slab (9 holes, in PBEsol); by 0.01 eV on average and 0.08 at most with a finer k-mesh (15 holes, in PBEsol); by 0.03 eV on average and 0.13 at most with a cutoff of 600 eV and exact projectors (9 holes, in r²SCAN). Between our thin slabs of one compound, the distance of the substrate's own lines from each other varies by up to about 0.4 eV (0.7 in SrTiO₃). No shift of a surface species from a free molecule was checked against measurements, and such a one also has the error of the face's vacuum level. The lines are for this coverage, and include the field of the species in the other cells. In three PBEsol tests outside metals, a quarter of the coverage moved a line by 0.14 to 0.37 eV, or 14 to 27% of the species' change to the vacuum level. A line also depends on its structure: bonds 0.02 Å shorter moved one molecule's Hf 4f by 0.22 eV.", "substrate": {"about": "Its own lines are of a hole on one atom near the clean slab's middle, which is only 4 Å under its outermost atoms, moved by their initial-state shifts to the mean of that element's atoms there.", "binding_energy_eV": {"Al 2p3/2": {"r²SCAN": 77.52, "HSE06": 77.42, "PBEsol": 77.28}, "O 1s": {"r²SCAN": 534.24, "HSE06": 534.16, "PBEsol": 534.34}}, "standard_deviation_of_those_atoms'_levels_in_r²SCAN_eV": {"Al": 0.13, "O": 0.04}, "electronic_permittivity_in_the_slab's_middle_in_r²SCAN": 3.1, "change_of_the_vacuum_level_from_the_clean_face's_in_r²SCAN_eV": -0.27}, "lines": [{"line": "Si 2p3/2", "atom": "Si1", "which_is": "Si in C6H15O3Si, bonded to 3 O, and to O of the surface", "atoms_like_it_with_itself": 1, "bond_lengths_ang": {"O": [1.64, 1.64, 1.65], "surface O": [1.61]}, "height_over_the_clean_face's_outermost_heavy_atom_ang": 1.7, "binding_energy_eV": {"r²SCAN": 106.82, "HSE06": 106.84, "PBEsol": 106.64}, "shifts": [{"from": "free Si(OEt)4's Si bonded to 4 O", "eV": {"r²SCAN": -0.69, "HSE06": -0.71, "PBEsol": -0.72}, "initial-state_part_in_r²SCAN_eV": 0.16, "final-state_part_in_r²SCAN_eV": -0.85}], "in_r²SCAN": {"bader_charge_without_and_with_the_hole_e": [3.2, 3.42], "species'_gain_of_bader_electrons_with_the_hole": 0.27, "correction_for_the_hole's_images_already_included_eV": 2.48}}, {"line": "O 1s", "atom": "O2", "which_is": "O in C6H15O3Si, bonded to C and Si", "atoms_like_it_with_itself": 3, "bond_lengths_ang": {"C": [1.44], "Si": [1.65]}, "hydrogen_bonds": ["accepted from O, 1.78 Å from the H"], "height_over_the_clean_face's_outermost_heavy_atom_ang": 2.4, "binding_energy_eV": {"r²SCAN": 536.85, "HSE06": 536.82, "PBEsol": 536.93}, "shifts": [{"from": "the substrate's own line", "eV": {"r²SCAN": 2.61, "HSE06": 2.66, "PBEsol": 2.59}, "initial-state_part_in_r²SCAN_eV": 2.04, "final-state_part_in_r²SCAN_eV": 0.57}, {"from": "free Si(OEt)4's O bonded to C and Si", "eV": {"r²SCAN": -0.71, "HSE06": -0.72, "PBEsol": -0.73}, "initial-state_part_in_r²SCAN_eV": 0.17, "final-state_part_in_r²SCAN_eV": -0.88}], "in_r²SCAN": {"bader_charge_without_and_with_the_hole_e": [-1.39, -0.79], "species'_gain_of_bader_electrons_with_the_hole": 0.13, "correction_for_the_hole's_images_already_included_eV": 2.53}}, {"line": "C 1s", "atom": "C3", "which_is": "C in C6H15O3Si, bonded to 2 H, O and C", "atoms_like_it_with_itself": 3, "bond_lengths_ang": {"H": [1.09, 1.1], "O": [1.43], "C": [1.51]}, "height_over_the_clean_face's_outermost_heavy_atom_ang": 3.0, "binding_energy_eV": {"r²SCAN": 291.33, "HSE06": 291.37, "PBEsol": 291.27}, "shifts": [{"from": "free Si(OEt)4's C bonded to 2 H, O and C", "eV": {"r²SCAN": -0.67, "HSE06": -0.67, "PBEsol": -0.72}, "initial-state_part_in_r²SCAN_eV": 0.15, "final-state_part_in_r²SCAN_eV": -0.82}], "in_r²SCAN": {"bader_charge_without_and_with_the_hole_e": [0.51, -0.57], "species'_gain_of_bader_electrons_with_the_hole": 0.1, "range_of_the_like_atoms'_initial-state_shifts_from_this_one_eV": [-0.13, 0.07], "correction_for_the_hole's_images_already_included_eV": 2.6}}, {"line": "C 1s", "atom": "C4", "which_is": "C in C6H15O3Si, bonded to 3 H and C", "atoms_like_it_with_itself": 3, "bond_lengths_ang": {"H": [1.09, 1.09, 1.09], "C": [1.51]}, "height_over_the_clean_face's_outermost_heavy_atom_ang": 3.3, "binding_energy_eV": {"r²SCAN": 289.88, "HSE06": 289.9, "PBEsol": 289.86}, "shifts": [{"from": "free Si(OEt)4's C bonded to 3 H and C", "eV": {"r²SCAN": -0.55, "HSE06": -0.55, "PBEsol": -0.59}, "initial-state_part_in_r²SCAN_eV": 0.17, "final-state_part_in_r²SCAN_eV": -0.72}], "in_r²SCAN": {"bader_charge_without_and_with_the_hole_e": [0.03, -1.11], "species'_gain_of_bader_electrons_with_the_hole": 0.08, "range_of_the_like_atoms'_initial-state_shifts_from_this_one_eV": [-0.11, 0.0], "correction_for_the_hole's_images_already_included_eV": 2.65}}, {"line": "O 1s", "atom": "O5", "which_is": "surface O bonded to 2 Al, and to Si of the species", "atoms_like_it_with_itself": 1, "bond_lengths_ang": {"Al": [1.86, 2.06], "species Si": [1.61]}, "hydrogen_bonds": ["accepted from O, 2.25 Å from the H"], "height_over_the_clean_face's_outermost_heavy_atom_ang": 0.1, "binding_energy_eV": {"r²SCAN": 535.43, "HSE06": 535.35, "PBEsol": 535.49}, "shifts": [{"from": "the substrate's own line", "eV": {"r²SCAN": 1.19, "HSE06": 1.19, "PBEsol": 1.15}, "initial-state_part_in_r²SCAN_eV": 0.84, "final-state_part_in_r²SCAN_eV": 0.35}], "in_r²SCAN": {"bader_charge_without_and_with_the_hole_e": [-1.63, -0.93], "correction_for_the_hole's_images_already_included_eV": 2.33}}], "agreement_of_the_functionals": {"shifts_whose_sign_they_agree_on": 6, "shifts_whose_sign_they_disagree_on": 0, "their_mean_span": "0.04 eV, or 4% of the shifts' mean size"}, "clean_face's_top_atoms'_binding_energies_in_r²SCAN_eV": ["O bonded to H and 2 Al, 0.0 Å deep: 535.89", "O bonded to 4 Al, 2.2 Å deep: 534.48"], "structure": {"about": "In Å, with z along the outward normal. The atoms with lines are numbered, and the rest of the species and the slab's nearest atoms follow.", "cell_ang": [[12.576, 0.0, 0.0], [-6.288, 10.891, 0.0], [0.0, 0.0, 21.0]], "atoms": ["Si1 0.00 0.00 0.00", "O2 -0.46 -1.44 0.65", "C3 -2.28 0.78 1.30", "C4 -3.03 2.06 1.58", "O5 0.02 -0.03 -1.61", "C -0.32 -3.67 1.50", "C 0.44 -2.39 1.24", "H 0.33 -4.40 1.99", "H -1.17 -3.48 2.16", "H -0.68 -4.10 0.57", "H 0.83 -1.97 2.17", "H 1.27 -2.56 0.56", "C 2.71 2.22 1.55", "C 1.69 1.13 1.81", "O 1.46 0.41 0.61", "H 3.65 1.78 1.20", "H 2.34 2.91 0.80", "H 2.92 2.78 2.47", "H 2.06 0.43 2.57", "H 0.75 1.57 2.17", "O -1.09 1.09 0.57", "H -3.29 2.59 0.66", "H -3.94 1.85 2.14", "H -2.41 2.74 2.18", "H -2.01 0.27 2.23", "H -2.89 0.09 0.70", "H -0.86 -2.25 -0.89", "Al 1.10 1.06 -2.65", "H -1.62 2.10 -0.91", "H 2.71 0.68 -0.90", "Al 0.20 -1.57 -2.96", "H -2.21 0.16 -1.82", "H -4.16 1.20 -0.93", "H 3.90 2.74 -0.93", "O 1.59 -2.08 -1.75", "H -1.26 -4.56 -1.74", "O -2.91 -0.51 -1.76", "H 1.28 -5.04 -0.94", "O 1.35 -0.40 -3.88", "O -0.98 -2.51 -1.82", "H 1.44 3.19 -1.71", "O 0.68 2.58 -1.74", "O 2.65 0.59 -1.85", "H 2.33 -1.46 -1.74", "O -1.87 2.14 -1.84", "O -0.28 1.52 -3.90", "O 3.54 3.05 -1.77", "O 0.86 -4.73 -1.75", "O -1.37 -1.09 -3.89", "O -2.01 -5.18 -1.74"]}, "run_times": ["the ground state of a slab in VASP, in PBEsol and then r²SCAN and then HSE06, with its answer to a field (178 atoms): 2,409 s on 16 vCPUs (AMD EPYC).", "a core hole of a slab in VASP, in PBEsol and then r²SCAN and then HSE06, 5 runs (178 atoms): 765 to 1,107 s each on 16 vCPUs (AMD EPYC, Intel Xeon)."]}